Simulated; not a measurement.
{"formula": "NaAcOBr2", "space_group": "P4/nmm", "property": "electric field gradients and quadrupole couplings", "method": {"name": "r²SCAN+rVV10", "program": "dft", "known_error": "In our tests on 74 crystals, 83 quadrupole couplings of various elements lay typically 10% from the measured ones, and within 25% four times in five, though small ones can be far off."}, "notes": ["The gradients are for atoms at rest. Vzz is the tensor's principal value of largest size. A coupling is the size of eQVzz/h, for the isotope's tabulated quadrupole moment Q (Stone, IAEA, INDC(NDS)-0833, 2021). A site's number counts its element's sites in the structure's order.", "We haven't compared a gradient at Ac with measurement, so the known error doesn't cover it.", "The values leave out spin–orbit coupling.", "The remaining notes are on the crystal's structure and ground state.", "The gap in r²SCAN+rVV10 is typically 20 to 30% too narrow, by our tests.", "With spin–orbit coupling a gap in r²SCAN+rVV10 is usually too narrow, so it needn't be nearer the real one than the gap without."], "values": {"sites": {"Na": {"Vzz_1e21_V_per_m2": -0.24, "asymmetry": 0.0, "isotope": "23Na", "quadrupole_coupling_size_MHz": 0.592, "highest_NQR_line_MHz": 0.296}, "Ac": {"Vzz_1e21_V_per_m2": 24.7, "asymmetry": 0.0}, "O": {"Vzz_1e21_V_per_m2": 0.41, "asymmetry": 0.0, "isotope": "17O", "quadrupole_coupling_size_MHz": 0.255, "highest_NQR_line_MHz": 0.076}, "Br1": {"Vzz_1e21_V_per_m2": -4.81, "asymmetry": 0.0, "Vzz_axis": "along c (towards a neighbouring Na)", "isotope": "79Br", "quadrupole_coupling_size_MHz": 35.9, "highest_NQR_line_MHz": 18.0}, "Br2": {"Vzz_1e21_V_per_m2": 0.97, "asymmetry": 0.0, "Vzz_axis": "along c (towards a neighbouring Na)", "isotope": "79Br", "quadrupole_coupling_size_MHz": 7.24, "highest_NQR_line_MHz": 3.62}}}, "structure": {"origin_choice": 2, "cell": {"a": 4.228, "c": 13.939}, "sites": [["Na", "2c", 0.25, 0.25, 0.4056], ["Ac", "2c", 0.25, 0.25, 0.9084], ["O", "2a", 0.75, 0.25, 0], ["Br", "2c", 0.25, 0.25, 0.1996], ["Br", "2c", 0.25, 0.25, 0.6131]], "relaxed_in": "r²SCAN+rVV10", "starting_structure": "a calculated one from the Alexandria database"}, "ground_state": {"method": "r²SCAN+rVV10", "program": "dft", "energy_above_hull_meV_per_atom": 26, "magnetic_order": "none"}, "notes_on_the_results": {"notes": ["By Löwdin's projections, Br1's p orbital along the axis of Vzz holds 1.82 electrons, and the two across it 1.77 each on average; Br2's p orbital along the axis of Vzz holds 1.90 electrons, and the two across it 1.91 each on average. These counts move charge from anions to cations, so they compare only between sites with like neighbours, and to about 0.03 electron. In our tests an imbalance of under 0.2 electron followed the gradient poorly."]}, "run_times": {"this_property": ["r²SCAN+rVV10 single point with electric field gradients (10 atoms, 243 k-points): 34 s on 4 vCPUs (Intel Xeon).", "r²SCAN+rVV10 single point (10 atoms, 243 k-points): 47 s on 4 vCPUs (Intel Xeon).", "Together these used 5.4 vCPU-minutes."]}}